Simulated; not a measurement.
{"formula": "RuP4", "space_group": "P-1", "property": "the gap and the moments in a hybrid functional", "method": {"name": "a hybrid functional, starting from the crystal as relaxed in r²SCAN", "program": "dft", "settings": {"hybrid": "r2SCANh"}, "run_in": "r²SCANh", "as_run": ["The DFT code calculated the crystal as relaxed in r²SCAN, with no atom moved, in r²SCANh, which has 10% exact exchange at every range, with the rest of exchange and correlation from r²SCAN."], "in_general": "Bands and any moments are made self-consistent in the hybrid from the ground state's magnetic order, with atoms held and without spin–orbit coupling. The less a crystal screens, the more exact exchange it needs. In our tests against 125 nonmagnetic solids' measured gaps, HSE06 was mostly nearer where PBE0 gave under 5 eV, which averaged 0.5 too wide. PBE0 was nearer above. Beyond 6.5 eV both fell short. The DFT code gives the levels and the moments, and our own scripts find the band edges among them."}, "notes": ["The DFT code calculated the crystal as relaxed in r²SCAN, with no atom moved, in r²SCANh, which has 10% exact exchange at every range, with the rest of exchange and correlation from r²SCAN."], "values": {"band_gap_by_r²SCANh_in_eV": 1.86}, "structure": {"cell": {"a": 4.732, "b": 7.17, "c": 7.548, "alpha": 111.1, "beta": 90.37, "gamma": 100.52}, "sites": [["Ru", "1a", 0, 0, 0], ["Ru", "2i", 0.0587, 0.6265, 0.3291], ["P", "2i", 0.1787, 0.1616, 0.7849], ["P", "2i", 0.2059, 0.7042, 0.8759], ["P", "2i", 0.273, 0.4272, 0.4508], ["P", "2i", 0.3409, 0.914, 0.5625], ["P", "2i", 0.3912, 0.1691, 0.2316], ["P", "2i", 0.4016, 0.6317, 0.0993]], "relaxed_in": "r²SCAN", "starting_structure": "a measured one from the Crystallography Open Database"}, "notes_on_the_results": {"notes": ["Band gap (r²SCANh): 1.86 eV, indirect, from a point near k = (−0.23, 0.37, 0.23) to a point near k = (−0.18, 0.06, 0.36). At their nearest, the two edges' k-points lie 0.28 Å⁻¹ apart. The least direct gap is 2.07 eV, at a point near k = (−0.22, 0.3, 0.22). r²SCAN's own gap is 1.31 eV, and its least direct gap is 1.50 eV. Here k is in the reciprocal axes of the conventional cell."]}, "run_times": {"this_calculation": ["r²SCANh single point with band energies (15 atoms, 72 k-points, bands at 12 k-points): 29 s on 16 vCPUs (AMD EPYC)."]}}